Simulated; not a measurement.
{"material": "amorphous Zr₀.₈Ta₀.₂O₂.₁ on monolayer WSe₂", "family": "amorphous insulators on monolayer channels", "design": {"channel": "WSe2", "host": "Zr", "guest": "Ta", "share": 0.2, "nitrogen": 0}, "what": "one periodic stack of amorphous Zr₀.₈Ta₀.₂O₂.₁ and monolayer WSe₂, with two interfaces", "formula": "Ta8W12Zr32H8O88Se24", "method": "A stack is periodic, with one perfect trigonal prismatic sheet of 12 formula units between the two faces of a film of the insulator. The film was melted and quenched alone by the learned potential PET-MAD, with every mass set to 25 u, and four hydrogens on each face, which extra anions balance (two H₂O in an oxide). Restraints kept it within 21 Å, the anions apart, and each hydrogen on an anion near its face. That potential, with D3's dispersion, laid the sheet on the film and set the stack's height. Then r²SCAN+rVV10 relaxed its atoms for up to about eight steps at Γ, and r²SCAN at one other k-point lined up the sheet and the film's middle by the potentials at their atoms. The insulator's edges are medians over 6 cells of the glass alone, which PET-MAD quenched and r²SCAN relaxed. They are from PBE0 with 1/ε∞ of exact exchange, in one snapshot of PET-MAD's zero-point and 300 K vibrations. The sheet is cut from the 2H crystal, as r²SCAN+rVV10 relaxes that. Its edges are the free sheet's in HSE06, each moved as spin–orbit coupling moves r²SCAN's. The code is our DFT code, but for the crystal, the spin–orbit shifts and the glass's ε∞, which are VASP's.", "check_against_measurements": {"summary": "This method failed its check, against 20 barriers for holes by photoemission on MoS₂ and WS₂ of one or more layers. A change of insulator was 1.31 eV off (root mean square), where 0.5 was allowed and predicting no change gives 1.28. The values were 1.0 eV off, and the worst, one each of TiO₂ and ZnO, 2.5 eV. Three changes of channel on silica were 0.95 eV off, against 0.57. Six conduction edges by internal photoemission were from 0.4 eV too low to 1.4 eV too high. These figures are from before hydrogen was tethered to the anions in the melt. The channel's gap, which the barrier for electrons subtracts, is unchecked, as are the density, the permittivity and the bonds.", "properties": {}}, "caveats": ["The barriers rest on the dipoles of the film's faces, which the potential and the assumed amount of hydrogen set, and the standard errors leave that out. The potential feels no long-range field, and nothing keeps a film unpolarised. So a stack's barriers are for the film's middle, between faces whose own can differ by 2 eV. An insulator that is grown on a sheet may meet it quite differently, and its screening of the sheet's gap isn't included.", "A stack has a gap if r²SCAN gives it over 0.3 eV at its one k-point. The others are averaged in, and the mean is unsound if they are the majority.", "By our own rule, a cell is partly crystallised if its cations' strongest Bragg peak is over half a perfect crystal's. Glassy ones have 0.15 to 0.4 of it, and some lie between.", "The hybrid's gaps of these glasses can miss those of real films by about 2 eV either way. Silica's is 9.9 eV against a measured 8.9 (Afanas'ev and Stesmans, 2000).", "The quick quench leaves defects in some films, such as molecules of water, or silicon with under four anions."], "this_stack": {"electron_barrier_ev": 0.795, "hole_barrier_ev": 2.992, "r2scan_gap_at_one_k_point_ev": 2.244}, "mean_of_all_stacks": {"electron_barrier_ev": 0.844, "hole_barrier_ev": 2.943, "percent_with_a_gap": 100.0}, "partly_crystallised": false, "strongest_bragg_peak_of_the_cations": 0.246, "closest_pair_across_without_hydrogen": {"atoms": "Se–O", "angstrom": 3.02}, "hydrogens_on_no_anion": 0, "oxygens_with_two_or_more_hydrogens": 2, "quench_ps": 13.8, "structure_from_learned_potential": {"lattice_angstrom": [[11.424, 0.0, 0.0], [-5.712, 9.894, 0.0], [0.0, 0.0, 23.243]], "sites_fractional": [["W", 0.1829, 0.6916, 0.0834], ["Se", 0.8497, 0.3584, 0.011], ["Se", 0.8511, 0.3586, 0.1533], ["W", 0.3504, 0.0256, 0.0838], ["Se", 0.0175, 0.6916, 0.0117], ["Se", 0.0162, 0.6919, 0.1546], ["W", 0.1843, 0.1905, 0.082], ["Se", 0.8491, 0.8556, 0.0111], ["Se", 0.85, 0.8584, 0.1545], ["W", 0.3497, 0.5242, 0.0834], ["Se", 0.0176, 0.1911, 0.0101], ["Se", 0.0175, 0.1899, 0.1523], ["W", 0.5173, 0.858, 0.0838], ["Se", 0.1839, 0.5255, 0.0113], ["Se", 0.1815, 0.5234, 0.1541], ["W", 0.5166, 0.358, 0.0835], ["Se", 0.1844, 0.0235, 0.011], ["Se", 0.1823, 0.0245, 0.1546], ["W", 0.6828, 0.6907, 0.0836], ["Se", 0.3513, 0.3592, 0.0117], ["Se", 0.3486, 0.3568, 0.1546], ["W", 0.8499, 0.0233, 0.0818], ["Se", 0.5163, 0.6912, 0.012], ["Se", 0.5156, 0.6904, 0.1553], ["W", 0.6832, 0.1912, 0.0828], ["Se", 0.3515, 0.8596, 0.0133], ["Se", 0.3497, 0.8576, 0.1552], ["W", 0.8498, 0.5257, 0.083], ["Se", 0.5168, 0.1916, 0.0118], ["Se", 0.5177, 0.1918, 0.155], ["W", 0.0163, 0.8575, 0.0828], ["Se", 0.6831, 0.525, 0.0121], ["Se", 0.6832, 0.5245, 0.1553], ["W", 0.0171, 0.3576, 0.0819], ["Se", 0.6823, 0.0238, 0.0112], ["Se", 0.6854, 0.0255, 0.1543], ["Zr", 0.4187, 0.692, 0.627], ["O", 0.5087, 0.6157, 0.5754], ["Zr", 0.9755, 0.936, 0.8059], ["O", 0.6593, 0.4536, 0.8782], ["Zr", 0.3059, 0.0322, 0.77], ["O", 0.1575, 0.4251, 0.3816], ["Zr", 0.143, 0.2229, 0.8527], ["Zr", 0.2292, 0.7265, 0.5164], ["O", 0.3337, 0.3699, 0.4175], ["O", 0.1588, 0.1212, 0.4589], ["O", 0.781, 0.926, 0.5878], ["O", 0.498, 0.0376, 0.3773], ["Zr", 0.1371, 0.203, 0.7168], ["O", 0.8336, 0.6554, 0.3156], ["O", 0.9516, 0.2379, 0.577], ["O", 0.1547, 0.0617, 0.5911], ["O", 0.4904, 0.5359, 0.8118], ["O", 0.2671, 0.6124, 0.6857], ["O", 0.239, 0.5831, 0.5717], ["Zr", 0.1225, 0.2837, 0.4422], ["O", 0.0177, 0.6041, 0.5269], ["O", 0.4734, 0.3536, 0.674], ["O", 0.4758, 0.2414, 0.7826], ["O", 0.0615, 0.6941, 0.647], ["O", 0.3217, 0.159, 0.3529], ["O", 0.4786, 0.5882, 0.6926], ["O", 0.1223, 0.8839, 0.819], ["O", 0.184, 0.3335, 0.6393], ["O", 0.2542, 0.5187, 0.2844], ["Zr", 0.4664, 0.4783, 0.4918], ["O", 0.6808, 0.824, 0.3777], ["O", 0.3921, 0.596, 0.4584], ["O", 0.5003, 0.3822, 0.5618], ["O", 0.531, 0.8718, 0.675], ["O", 0.6686, 0.4846, 0.7667], ["O", 0.5139, 0.7513, 0.7817], ["O", 0.1745, 0.8509, 0.5528], ["Zr", 0.3629, 0.1994, 0.613], ["Ta", 0.8313, 0.5435, 0.8275], ["O", 0.8227, 0.723, 0.8185], ["O", 0.862, 0.604, 0.4255], ["O", 0.6074, 0.088, 0.5327], ["Zr", 0.7801, 0.0799, 0.5383], ["O", 0.7272, 0.1128, 0.626], ["O", 0.1542, 0.8521, 0.3414], ["O", 0.9362, 0.4441, 0.3737], ["O", 0.7094, 0.2124, 0.2792], ["Zr", 0.5373, 0.9366, 0.7616], ["O", 0.7468, 0.6133, 0.5666], ["O", 0.9757, 0.6272, 0.8785], ["Zr", 0.6102, 0.3029, 0.7084], ["Ta", 0.4626, 0.333, 0.3701], ["O", 0.0215, 0.038, 0.881], ["O", 0.7003, 0.0695, 0.8028], ["Zr", 0.3536, 0.5343, 0.355], ["O", 0.9426, 0.1203, 0.6775], ["O", 0.9434, 0.8201, 0.6145], ["Zr", 0.8549, 0.9028, 0.668], ["O", 0.2613, 0.1263, 0.692], ["O", 0.5557, 0.2152, 0.6155], ["Zr", 0.7484, 0.6811, 0.3844], ["Zr", 0.0607, 0.4322, 0.308], ["O", 0.1507, 0.6794, 0.4273], ["Zr", 0.9159, 0.4685, 0.4623], ["O", 0.367, 0.0771, 0.8748], ["Zr", 0.0768, 0.5648, 0.7076], ["Zr", 0.989, 0.6508, 0.348], ["O", 0.0458, 0.5851, 0.2807], ["O", 0.3273, 0.9988, 0.6269], ["O", 0.9788, 0.4429, 0.6317], ["Zr", 0.8703, 0.2418, 0.7946], ["O", 0.7926, 0.8896, 0.7544], ["O", 0.0205, 0.3151, 0.8649], ["Zr", 0.3086, 0.8456, 0.3893], ["O", 0.0121, 0.3558, 0.7276], ["O", 0.93, 0.8798, 0.3857], ["O", 0.7833, 0.4022, 0.5363], ["O", 0.4076, 0.8311, 0.5768], ["Zr", 0.5912, 0.5294, 0.632], ["O", 0.8185, 0.3714, 0.8262], ["Zr", 0.8521, 0.0081, 0.4024], ["Ta", 0.1753, 0.0029, 0.5141], ["O", 0.7391, 0.4677, 0.6552], ["Ta", 0.8908, 0.253, 0.6582], ["Zr", 0.5101, 0.0117, 0.6219], ["O", 0.7187, 0.2666, 0.4436], ["O", 0.4085, 0.739, 0.365], ["O", 0.9903, 0.1416, 0.7868], ["O", 0.9223, 0.1446, 0.4695], ["O", 0.6107, 0.318, 0.3435], ["O", 0.402, 0.8453, 0.4653], ["O", 0.23, 0.9478, 0.4424], ["O", 0.0457, 0.1415, 0.3702], ["Zr", 0.6618, 0.6867, 0.7634], ["O", 0.7749, 0.1093, 0.3618], ["Zr", 0.1372, 0.0134, 0.382], ["O", 0.7692, 0.2627, 0.7152], ["Zr", 0.5344, 0.7801, 0.4399], ["O", 0.7168, 0.9174, 0.4818], ["O", 0.2519, 0.7273, 0.9022], ["O", 0.059, 0.4039, 0.4912], ["Ta", 0.1382, 0.3909, 0.5692], ["Ta", 0.1342, 0.896, 0.6491], ["O", 0.1946, 0.5987, 0.7868], ["O", 0.55, 0.541, 0.3681], ["O", 0.5353, 0.3555, 0.4517], ["O", 0.4989, 0.0775, 0.7154], ["Zr", 0.5897, 0.2595, 0.5185], ["O", 0.3912, 0.3904, 0.3015], ["O", 0.2477, 0.3506, 0.5234], ["Zr", 0.8907, 0.5718, 0.5956], ["O", 0.2406, 0.3607, 0.7727], ["O", 0.2068, 0.8656, 0.7174], ["O", 0.3708, 0.1342, 0.5275], ["O", 0.9717, 0.6072, 0.7668], ["O", 0.3434, 0.306, 0.8773], ["Ta", 0.5044, 0.3846, 0.8336], ["O", 0.6483, 0.6653, 0.4709], ["O", 0.0273, 0.9469, 0.7098], ["O", 0.1862, 0.117, 0.7923], ["O", 0.9422, 0.2531, 0.2657], ["Zr", 0.797, 0.7937, 0.5329], ["Zr", 0.1535, 0.7279, 0.8316], ["O", 0.3696, 0.9001, 0.8046], ["Ta", 0.6638, 0.187, 0.3696], ["Zr", 0.3451, 0.5627, 0.7589], ["O", 0.7252, 0.7016, 0.6802], ["O", 0.9752, 0.8903, 0.5012], ["H", 0.9431, 0.1765, 0.2827], ["H", 0.6985, 0.281, 0.2599], ["H", 0.803, 0.2227, 0.269], ["H", 0.3163, 0.3216, 0.2801], ["H", 0.3454, 0.7522, 0.9003], ["H", 0.3007, 0.0724, 0.9018], ["H", 0.378, 0.9999, 0.8829], ["H", 0.0293, 0.3887, 0.8883]]}, "structure_after_r2scan": {"lattice_angstrom": [[11.424, 0.0, 0.0], [-5.712, 9.894, 0.0], [0.0, 0.0, 23.243]], "sites_fractional": [["W", 0.2621, 0.7445, 0.0811], ["Se", 0.9297, 0.412, 0.0086], ["Se", 0.93, 0.4104, 0.1523], ["W", 0.4302, 0.0779, 0.0813], ["Se", 0.0948, 0.7445, 0.0101], ["Se", 0.096, 0.744, 0.1539], ["W", 0.2647, 0.2452, 0.0804], ["Se", 0.9284, 0.9083, 0.0096], ["Se", 0.929, 0.9116, 0.1536], ["W", 0.4288, 0.5777, 0.0811], ["Se", 0.098, 0.2441, 0.0079], ["Se", 0.098, 0.2446, 0.1517], ["W", 0.5966, 0.911, 0.081], ["Se", 0.2634, 0.579, 0.0087], ["Se", 0.2621, 0.5779, 0.1527], ["W", 0.5973, 0.4122, 0.081], ["Se", 0.2623, 0.0759, 0.0098], ["Se", 0.2635, 0.0787, 0.1531], ["W", 0.7625, 0.7437, 0.082], ["Se", 0.4316, 0.413, 0.009], ["Se", 0.4298, 0.4115, 0.1528], ["W", 0.9299, 0.077, 0.0802], ["Se", 0.5965, 0.7439, 0.0094], ["Se", 0.595, 0.7439, 0.1533], ["W", 0.7634, 0.2438, 0.0804], ["Se", 0.4302, 0.9115, 0.0099], ["Se", 0.4297, 0.9108, 0.1531], ["W", 0.9294, 0.578, 0.0816], ["Se", 0.5962, 0.2447, 0.0088], ["Se", 0.5974, 0.2453, 0.1523], ["W", 0.0953, 0.9103, 0.082], ["Se", 0.764, 0.5789, 0.0095], ["Se", 0.763, 0.5773, 0.1538], ["W", 0.0972, 0.4114, 0.0803], ["Se", 0.7629, 0.0769, 0.0083], ["Se", 0.7633, 0.0768, 0.1519], ["Zr", 0.3954, 0.6791, 0.6272], ["O", 0.4903, 0.6083, 0.5752], ["Zr", 0.9569, 0.9255, 0.8064], ["O", 0.6432, 0.4477, 0.8797], ["Zr", 0.289, 0.023, 0.7695], ["O", 0.1339, 0.4065, 0.3811], ["Zr", 0.1251, 0.2109, 0.8556], ["Zr", 0.2042, 0.7137, 0.5182], ["O", 0.311, 0.3508, 0.4172], ["O", 0.1386, 0.1055, 0.4592], ["O", 0.7616, 0.9152, 0.5886], ["O", 0.4779, 0.0188, 0.3809], ["Zr", 0.1178, 0.1929, 0.7189], ["O", 0.8127, 0.6357, 0.3168], ["O", 0.9302, 0.224, 0.5779], ["O", 0.1305, 0.0465, 0.5926], ["O", 0.4712, 0.5242, 0.8122], ["O", 0.2455, 0.6012, 0.6869], ["O", 0.2173, 0.5678, 0.5707], ["Zr", 0.1002, 0.2663, 0.4418], ["O", 0.9955, 0.5869, 0.5273], ["O", 0.4547, 0.3433, 0.6748], ["O", 0.4579, 0.2306, 0.7836], ["O", 0.0386, 0.6772, 0.6473], ["O", 0.2996, 0.1394, 0.354], ["O", 0.4546, 0.5743, 0.6918], ["O", 0.1019, 0.8704, 0.8156], ["O", 0.1639, 0.321, 0.6392], ["O", 0.2266, 0.4925, 0.2831], ["Zr", 0.445, 0.462, 0.4911], ["O", 0.6593, 0.8061, 0.3785], ["O", 0.3684, 0.5753, 0.4568], ["O", 0.4752, 0.3688, 0.5626], ["O", 0.5114, 0.8595, 0.6742], ["O", 0.6504, 0.473, 0.7681], ["O", 0.4979, 0.7404, 0.7814], ["O", 0.1464, 0.8351, 0.5563], ["Zr", 0.3396, 0.1887, 0.6142], ["Ta", 0.816, 0.5342, 0.83], ["O", 0.804, 0.7111, 0.8196], ["O", 0.838, 0.5843, 0.4264], ["O", 0.5827, 0.0719, 0.534], ["Zr", 0.7582, 0.0666, 0.5391], ["O", 0.7061, 0.1027, 0.6267], ["O", 0.1345, 0.8357, 0.3424], ["O", 0.9111, 0.4231, 0.3739], ["O", 0.6877, 0.1886, 0.282], ["Zr", 0.5201, 0.9255, 0.7606], ["O", 0.7222, 0.5974, 0.5662], ["O", 0.9625, 0.6187, 0.8799], ["Zr", 0.591, 0.2927, 0.7092], ["Ta", 0.4398, 0.3143, 0.3699], ["O", 0.0045, 0.0255, 0.8817], ["O", 0.6823, 0.0594, 0.8024], ["Zr", 0.3293, 0.514, 0.3533], ["O", 0.9226, 0.1084, 0.6785], ["O", 0.918, 0.8012, 0.6148], ["Zr", 0.8365, 0.8912, 0.6685], ["O", 0.2461, 0.1217, 0.6943], ["O", 0.5337, 0.2041, 0.6153], ["Zr", 0.7264, 0.6621, 0.3843], ["Zr", 0.0348, 0.4108, 0.3076], ["O", 0.1252, 0.6603, 0.4266], ["Zr", 0.892, 0.4498, 0.4626], ["O", 0.3457, 0.0553, 0.8708], ["Zr", 0.0551, 0.5512, 0.7088], ["Zr", 0.9695, 0.6336, 0.3498], ["O", 0.0294, 0.5707, 0.2831], ["O", 0.3059, 0.9897, 0.6273], ["O", 0.9572, 0.4289, 0.6325], ["Zr", 0.8516, 0.2312, 0.7965], ["O", 0.7758, 0.8782, 0.7546], ["O", 0.9982, 0.2988, 0.8671], ["Zr", 0.2865, 0.8261, 0.3898], ["O", 0.993, 0.3431, 0.7288], ["O", 0.9081, 0.8599, 0.3864], ["O", 0.7602, 0.3878, 0.5375], ["O", 0.3769, 0.8175, 0.5791], ["Zr", 0.5694, 0.5181, 0.632], ["O", 0.7998, 0.3605, 0.8291], ["Zr", 0.83, 0.9885, 0.4044], ["Ta", 0.1526, 0.9897, 0.5152], ["O", 0.7184, 0.457, 0.6559], ["Ta", 0.8706, 0.2405, 0.6593], ["Zr", 0.4877, 0.0003, 0.6224], ["O", 0.6986, 0.2499, 0.4456], ["O", 0.3841, 0.7194, 0.3649], ["O", 0.9725, 0.1308, 0.7881], ["O", 0.9024, 0.1251, 0.4717], ["O", 0.5875, 0.2971, 0.3449], ["O", 0.3765, 0.8226, 0.4663], ["O", 0.2018, 0.924, 0.4454], ["O", 0.0228, 0.1216, 0.3716], ["Zr", 0.6444, 0.6751, 0.7643], ["O", 0.7559, 0.0929, 0.3653], ["Zr", 0.1153, 0.9941, 0.3827], ["O", 0.7508, 0.2534, 0.7163], ["Zr", 0.511, 0.7604, 0.44], ["O", 0.6903, 0.9011, 0.4831], ["O", 0.2553, 0.771, 0.9029], ["O", 0.0356, 0.3854, 0.4908], ["Ta", 0.1164, 0.3755, 0.5686], ["Ta", 0.1123, 0.8789, 0.6481], ["O", 0.177, 0.5897, 0.7887], ["O", 0.5272, 0.5223, 0.3676], ["O", 0.5132, 0.3387, 0.452], ["O", 0.4807, 0.0672, 0.7147], ["Zr", 0.567, 0.2446, 0.5199], ["O", 0.3674, 0.3694, 0.3011], ["O", 0.2249, 0.3335, 0.5232], ["Zr", 0.8674, 0.5583, 0.5957], ["O", 0.2214, 0.3511, 0.7745], ["O", 0.1868, 0.8534, 0.7158], ["O", 0.3466, 0.1199, 0.5281], ["O", 0.9505, 0.5943, 0.7675], ["O", 0.3274, 0.2893, 0.8781], ["Ta", 0.4894, 0.3757, 0.8343], ["O", 0.6255, 0.6484, 0.4708], ["O", 0.0105, 0.9371, 0.7084], ["O", 0.1658, 0.1049, 0.7934], ["O", 0.9167, 0.2326, 0.2637], ["Zr", 0.7726, 0.7793, 0.5338], ["Zr", 0.1393, 0.7218, 0.8327], ["O", 0.3494, 0.8852, 0.7994], ["Ta", 0.643, 0.1687, 0.3713], ["Zr", 0.3271, 0.5527, 0.7599], ["O", 0.7032, 0.6895, 0.6808], ["O", 0.9504, 0.8775, 0.502], ["H", 0.9232, 0.1542, 0.274], ["H", 0.6652, 0.2466, 0.2599], ["H", 0.7833, 0.2, 0.2704], ["H", 0.2937, 0.3027, 0.2783], ["H", 0.3478, 0.7927, 0.8984], ["H", 0.3081, 0.1004, 0.8931], ["H", 0.3199, 0.9702, 0.8903], ["H", 0.9916, 0.3535, 0.8972]]}, "definitions": "The barrier for holes is the channel's valence edge less the insulator's, and that for electrons is the insulator's conduction edge less the channel's. By our own rule, the glass's valence edge passes over one filled level for every 20 anions, which in oxides usually puts it 0.2 to 0.7 eV under the highest, and with nitrogen can put it further. Its conduction edge passes over up to as many empty levels that are spread over fewer than ten atoms.", "run_times": ["r²SCAN and HSE06 on the channel in our DFT code, 2 runs (3 to 12 atoms): 24 to 45 s each on 16 vCPUs (AMD EPYC, Intel Xeon).", "melt, quench and vibrations of the glass with PET-MAD, 6 runs (93 atoms): 1,764 to 1,951 s each on 4 vCPUs (AMD EPYC).", "r²SCAN relaxation of the glass in our DFT code, 6 runs (93 atoms): 109 to 373 s each on 16 vCPUs (AMD EPYC, Intel Xeon).", "levels of the glass in our DFT code, once with HSE06 and twice with dielectric-dependent PBE0, 6 runs (93 atoms): 173 to 375 s each on 16 vCPUs (AMD EPYC).", "melt and quench of the film with PET-MAD, 16 runs (136 atoms): 1,748 to 2,314 s each on 4 vCPUs (AMD EPYC).", "relaxation of the sheet on the film with PET-MAD and D3, 16 runs (172 atoms): 433 to 1,012 s each on 4 vCPUs (AMD EPYC).", "r²SCAN+rVV10 relaxation of the stack in our DFT code, 16 runs (172 atoms): 80 to 228 s each on 16 vCPUs (AMD EPYC, Intel Xeon)."]}